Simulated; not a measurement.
{"material": "amorphous La₀.₅Ti₀.₅O₁.₀₇N₀.₄₆ on GaN", "family": "amorphous insulators on GaN and silicon carbide", "design": {"channel": "GaN", "host": "La", "guest": "Ti", "share": 0.5, "nitrogen": 0.3}, "what": "one periodic stack of amorphous La₀.₅Ti₀.₅O₁.₀₇N₀.₄₆ and GaN(0001), with two interfaces", "formula": "Ga120La21Ti21H18N141O51", "method": "Quenched from the melt with the learned potential PET-MAD, and partly relaxed in r²SCAN with the channel's inner planes held. The barriers use this stack's line-up, HSE06 edges for the channel, and dielectric-dependent PBE0 edges for the vibrating glass. The channel is two mirrored halves, whose backs are capped with hydrogen and face each other across a gap.", "check_against_measurements": {"summary": "Barriers for holes were compared with 18 photoemission values from three groups, mostly of simple oxides on GaN. A change of insulator within one group's values was 0.63 eV off, against 1.03 eV for predicting no change, but among the metal oxides alone it was hardly better than predicting no change. Barriers for electrons failed the same check (1.6 eV off, no better than no change), and oxynitrides, the interface's own dipole and the other properties are unchecked.", "properties": {"barrier for holes": {"bar": "missed, with an error in a change of 0.63 eV, where 0.5 was allowed and predicting no change gives 1.03", "least_change_taken_as_resolved": "0.65 eV"}}, "failed": {"barrier for electrons": "an error in a change of 1.63 eV, against a bar of 0.50 and 1.60 for predicting no change"}}, "known_limit": "Against 12 measured cases on GaN and SiC, ten of this method's conduction edges were within about 0.8 eV, as often high as low. MgO's was about 3 eV too low, and that of an oxide of Al and Ti 1.5 eV too high. So a change in the barrier for electrons between insulators was no better than predicting none.", "caveats": ["By our own rule, a cell is partly crystallised if its cations' strongest Bragg peak is over half a perfect crystal's. Glassy ones have 0.15 to 0.4 of it, and some lie between.", "The hybrid's gaps of these glasses can miss those of real films by about 2 eV either way. Silica's is 9.9 eV against a measured 8.9 (Afanas'ev and Stesmans, 2000), and MgO's barriers on GaN are 2.3 eV for holes and 0.1 for electrons, against a measured 1.2 and 2.8 (Supardan and colleagues, 2019)."], "against_photoemission": "This very pair wasn't compared. In the check's La₂O₃ on GaN, the barrier for holes is 0.97 eV below one group's measured value. In the check's TiO₂ on GaN, the insulator's conduction edge over the channel's valence edge is 0.53 eV above one group's measured value, and the barrier for holes is 0.34 eV above one group's measured value. Nitrogen moves the valence edge, and this design may miss by another amount.", "quench_ps": 13.8, "partly_crystallised": false, "strongest_bragg_peak_of_the_cations": 0.276, "barriers_ev": {"electrons": 0.415, "holes": 0.246}, "r2scan_gap_at_one_k_point_ev": 2.166, "largest_force_left_ev_angstrom": 0.163, "structure_from_learned_potential": {"lattice_angstrom": [[9.567, 5.524, 0.0], [-9.567, 5.524, 0.0], [0.0, 0.0, 46.074]], "sites_fractional": [["Ga", 0.9976, 0.501, 0.61], ["Ga", 0.1648, 0.8296, 0.6086], ["Ga", 0.9989, 0.9902, 0.6122], ["Ga", 0.1632, 0.3272, 0.6069], ["Ga", 0.3358, 0.6719, 0.6078], ["Ga", 0.3341, 0.167, 0.6107], ["Ga", 0.4964, 0.497, 0.6109], ["Ga", 0.6651, 0.8331, 0.6094], ["Ga", 0.4983, 0.9996, 0.6081], ["Ga", 0.6646, 0.3302, 0.6083], ["Ga", 0.8197, 0.659, 0.6077], ["Ga", 0.8368, 0.1641, 0.6068], ["N", 0.1653, 0.664, 0.5948], ["N", 0.3314, 0.9997, 0.5955], ["N", 0.1631, 0.1588, 0.5956], ["N", 0.331, 0.4996, 0.5957], ["N", 0.5014, 0.836, 0.5943], ["N", 0.4997, 0.3332, 0.5953], ["N", 0.6577, 0.6638, 0.5944], ["N", 0.8357, 0.9961, 0.5956], ["N", 0.6677, 0.1645, 0.5948], ["N", 0.8306, 0.4969, 0.5953], ["N", 0.9939, 0.8243, 0.5956], ["N", 0.9995, 0.335, 0.5951], ["Ga", 0.1664, 0.6663, 0.5525], ["Ga", 0.3331, 0.0003, 0.5528], ["Ga", 0.166, 0.1645, 0.553], ["Ga", 0.3339, 0.5004, 0.5529], ["Ga", 0.5007, 0.8339, 0.5522], ["Ga", 0.4997, 0.3336, 0.5529], ["Ga", 0.6649, 0.666, 0.5524], ["Ga", 0.8342, 0.9987, 0.5529], ["Ga", 0.6667, 0.1664, 0.5523], ["Ga", 0.8333, 0.4997, 0.5526], ["Ga", 0.9992, 0.8327, 0.553], ["Ga", 0.0002, 0.3343, 0.5524], ["N", 0.0, 0.5, 0.5387], ["N", 0.1667, 0.8333, 0.5387], ["N", 0.0, 0.0, 0.5387], ["N", 0.1667, 0.3333, 0.5387], ["N", 0.3333, 0.6667, 0.5387], ["N", 0.3333, 0.1667, 0.5387], ["N", 0.5, 0.5, 0.5387], ["N", 0.6667, 0.8333, 0.5387], ["N", 0.5, 0.0, 0.5387], ["N", 0.6667, 0.3333, 0.5387], ["N", 0.8333, 0.6667, 0.5387], ["N", 0.8333, 0.1667, 0.5387], ["Ga", 0.0, 0.5, 0.4962], ["Ga", 0.1667, 0.8333, 0.4962], ["Ga", 0.0, 0.0, 0.4962], ["Ga", 0.1667, 0.3333, 0.4962], ["Ga", 0.3333, 0.6667, 0.4962], ["Ga", 0.3333, 0.1667, 0.4962], ["Ga", 0.5, 0.5, 0.4962], ["Ga", 0.6667, 0.8333, 0.4962], ["Ga", 0.5, 0.0, 0.4962], ["Ga", 0.6667, 0.3333, 0.4962], ["Ga", 0.8333, 0.6667, 0.4962], ["Ga", 0.8333, 0.1667, 0.4962], ["N", 0.1667, 0.6667, 0.4823], ["N", 0.3333, 1.0, 0.4823], ["N", 0.1667, 0.1667, 0.4823], ["N", 0.3333, 0.5, 0.4823], ["N", 0.5, 0.8333, 0.4823], ["N", 0.5, 0.3333, 0.4823], ["N", 0.6667, 0.6667, 0.4823], ["N", 0.8333, 1.0, 0.4823], ["N", 0.6667, 0.1667, 0.4823], ["N", 0.8333, 0.5, 0.4823], ["N", 0.0, 0.8333, 0.4823], ["N", 1.0, 0.3333, 0.4823], ["Ga", 0.1667, 0.6667, 0.4399], ["Ga", 0.3333, 1.0, 0.4399], ["Ga", 0.1667, 0.1667, 0.4399], ["Ga", 0.3333, 0.5, 0.4399], ["Ga", 0.5, 0.8333, 0.4399], ["Ga", 0.5, 0.3333, 0.4399], ["Ga", 0.6667, 0.6667, 0.4399], ["Ga", 0.8333, 1.0, 0.4399], ["Ga", 0.6667, 0.1667, 0.4399], ["Ga", 0.8333, 0.5, 0.4399], ["Ga", 0.0, 0.8333, 0.4399], ["Ga", 1.0, 0.3333, 0.4399], ["N", 0.0, 0.5, 0.426], ["N", 0.1667, 0.8333, 0.426], ["N", 0.0, 0.0, 0.426], ["N", 0.1667, 0.3333, 0.426], ["N", 0.3333, 0.6667, 0.426], ["N", 0.3333, 0.1667, 0.426], ["N", 0.5, 0.5, 0.426], ["N", 0.6667, 0.8333, 0.426], ["N", 0.5, 0.0, 0.426], ["N", 0.6667, 0.3333, 0.426], ["N", 0.8333, 0.6667, 0.426], ["N", 0.8333, 0.1667, 0.426], ["Ga", 0.0, 0.5, 0.3835], ["Ga", 0.1667, 0.8333, 0.3835], ["Ga", 0.0, 0.0, 0.3835], ["Ga", 0.1667, 0.3333, 0.3835], ["Ga", 0.3333, 0.6667, 0.3835], ["Ga", 0.3333, 0.1667, 0.3835], ["Ga", 0.5, 0.5, 0.3835], ["Ga", 0.6667, 0.8333, 0.3835], ["Ga", 0.5, 0.0, 0.3835], ["Ga", 0.6667, 0.3333, 0.3835], ["Ga", 0.8333, 0.6667, 0.3835], ["Ga", 0.8333, 0.1667, 0.3835], ["N", 0.1667, 0.6667, 0.3696], ["N", 0.3333, 1.0, 0.3696], ["N", 0.1667, 0.1667, 0.3696], ["N", 0.3333, 0.5, 0.3696], ["N", 0.5, 0.8333, 0.3696], ["N", 0.5, 0.3333, 0.3696], ["N", 0.6667, 0.6667, 0.3696], ["N", 0.8333, 1.0, 0.3696], ["N", 0.6667, 0.1667, 0.3696], ["N", 0.8333, 0.5, 0.3696], ["N", 0.0, 0.8333, 0.3696], ["N", 1.0, 0.3333, 0.3696], ["H", 0.3333, 1.0, 0.3475], ["H", 0.1667, 0.1667, 0.3475], ["H", 0.3333, 0.5, 0.3475], ["H", 0.5, 0.8333, 0.3475], ["H", 0.6667, 0.6667, 0.3475], ["H", 0.6667, 0.1667, 0.3475], ["H", 0.8333, 0.5, 0.3475], ["H", 0.0, 0.8333, 0.3475], ["H", 1.0, 0.3333, 0.3475], ["Ga", 0.9938, 0.4936, 0.0], ["Ga", 0.1736, 0.8408, 0.9965], ["Ga", 0.9991, 0.9991, 0.008], ["Ga", 0.1681, 0.3369, 0.0014], ["Ga", 0.33, 0.6717, 0.9971], ["Ga", 0.3352, 0.1686, 0.9985], ["Ga", 0.502, 0.5021, 0.0005], ["Ga", 0.6663, 0.8279, 0.0024], ["Ga", 0.5079, 0.0014, 0.9985], ["Ga", 0.6643, 0.338, 0.0024], ["Ga", 0.8386, 0.6659, 0.9995], ["Ga", 0.8376, 0.1649, 0.9986], ["N", 0.1617, 0.6674, 0.0124], ["N", 0.3406, 0.0051, 0.0127], ["N", 0.1679, 0.1674, 0.0135], ["N", 0.3344, 0.5058, 0.013], ["N", 0.4996, 0.8316, 0.014], ["N", 0.4949, 0.3328, 0.0151], ["N", 0.6714, 0.6643, 0.0145], ["N", 0.8325, 0.9991, 0.0154], ["N", 0.6722, 0.1703, 0.0127], ["N", 0.8325, 0.5, 0.0152], ["N", 0.0056, 0.8353, 0.0137], ["N", 0.9992, 0.33, 0.0145], ["Ga", 0.1663, 0.6669, 0.0552], ["Ga", 0.3344, 0.0005, 0.0554], ["Ga", 0.1691, 0.1687, 0.0571], ["Ga", 0.3342, 0.5024, 0.0559], ["Ga", 0.4987, 0.8328, 0.0562], ["Ga", 0.499, 0.3332, 0.0568], ["Ga", 0.6675, 0.6658, 0.0566], ["Ga", 0.8317, 0.0004, 0.0578], ["Ga", 0.6672, 0.1668, 0.0558], ["Ga", 0.8337, 0.5003, 0.0569], ["Ga", 0.0012, 0.8312, 0.0569], ["Ga", 0.9995, 0.3331, 0.0565], ["N", 0.0, 0.5, 0.0703], ["N", 0.1667, 0.8333, 0.0703], ["N", 0.0, 0.0, 0.0703], ["N", 0.1667, 0.3333, 0.0703], ["N", 0.3333, 0.6667, 0.0703], ["N", 0.3333, 0.1667, 0.0703], ["N", 0.5, 0.5, 0.0703], ["N", 0.6667, 0.8333, 0.0703], ["N", 0.5, 0.0, 0.0703], ["N", 0.6667, 0.3333, 0.0703], ["N", 0.8333, 0.6667, 0.0703], ["N", 0.8333, 0.1667, 0.0703], ["Ga", 0.0, 0.5, 0.1127], ["Ga", 0.1667, 0.8333, 0.1127], ["Ga", 0.0, 0.0, 0.1127], ["Ga", 0.1667, 0.3333, 0.1127], ["Ga", 0.3333, 0.6667, 0.1127], ["Ga", 0.3333, 0.1667, 0.1127], ["Ga", 0.5, 0.5, 0.1127], ["Ga", 0.6667, 0.8333, 0.1127], ["Ga", 0.5, 0.0, 0.1127], ["Ga", 0.6667, 0.3333, 0.1127], ["Ga", 0.8333, 0.6667, 0.1127], ["Ga", 0.8333, 0.1667, 0.1127], ["N", 0.1667, 0.6667, 0.1266], ["N", 0.3333, 1.0, 0.1266], ["N", 0.1667, 0.1667, 0.1266], ["N", 0.3333, 0.5, 0.1266], ["N", 0.5, 0.8333, 0.1266], ["N", 0.5, 0.3333, 0.1266], ["N", 0.6667, 0.6667, 0.1266], ["N", 0.8333, 1.0, 0.1266], ["N", 0.6667, 0.1667, 0.1266], ["N", 0.8333, 0.5, 0.1266], ["N", 0.0, 0.8333, 0.1266], ["N", 1.0, 0.3333, 0.1266], ["Ga", 0.1667, 0.6667, 0.1691], ["Ga", 0.3333, 1.0, 0.1691], ["Ga", 0.1667, 0.1667, 0.1691], ["Ga", 0.3333, 0.5, 0.1691], ["Ga", 0.5, 0.8333, 0.1691], ["Ga", 0.5, 0.3333, 0.1691], ["Ga", 0.6667, 0.6667, 0.1691], ["Ga", 0.8333, 1.0, 0.1691], ["Ga", 0.6667, 0.1667, 0.1691], ["Ga", 0.8333, 0.5, 0.1691], ["Ga", 0.0, 0.8333, 0.1691], ["Ga", 1.0, 0.3333, 0.1691], ["N", 0.0, 0.5, 0.183], ["N", 0.1667, 0.8333, 0.183], ["N", 0.0, 0.0, 0.183], ["N", 0.1667, 0.3333, 0.183], ["N", 0.3333, 0.6667, 0.183], ["N", 0.3333, 0.1667, 0.183], ["N", 0.5, 0.5, 0.183], ["N", 0.6667, 0.8333, 0.183], ["N", 0.5, 0.0, 0.183], ["N", 0.6667, 0.3333, 0.183], ["N", 0.8333, 0.6667, 0.183], ["N", 0.8333, 0.1667, 0.183], ["Ga", 0.0, 0.5, 0.2255], ["Ga", 0.1667, 0.8333, 0.2255], ["Ga", 0.0, 0.0, 0.2255], ["Ga", 0.1667, 0.3333, 0.2255], ["Ga", 0.3333, 0.6667, 0.2255], ["Ga", 0.3333, 0.1667, 0.2255], ["Ga", 0.5, 0.5, 0.2255], ["Ga", 0.6667, 0.8333, 0.2255], ["Ga", 0.5, 0.0, 0.2255], ["Ga", 0.6667, 0.3333, 0.2255], ["Ga", 0.8333, 0.6667, 0.2255], ["Ga", 0.8333, 0.1667, 0.2255], ["N", 0.1667, 0.6667, 0.2394], ["N", 0.3333, 1.0, 0.2394], ["N", 0.1667, 0.1667, 0.2394], ["N", 0.3333, 0.5, 0.2394], ["N", 0.5, 0.8333, 0.2394], ["N", 0.5, 0.3333, 0.2394], ["N", 0.6667, 0.6667, 0.2394], ["N", 0.8333, 1.0, 0.2394], ["N", 0.6667, 0.1667, 0.2394], ["N", 0.8333, 0.5, 0.2394], ["N", 0.0, 0.8333, 0.2394], ["N", 1.0, 0.3333, 0.2394], ["H", 0.3333, 1.0, 0.2615], ["H", 0.1667, 0.1667, 0.2615], ["H", 0.3333, 0.5, 0.2615], ["H", 0.5, 0.8333, 0.2615], ["H", 0.6667, 0.6667, 0.2615], ["H", 0.6667, 0.1667, 0.2615], ["H", 0.8333, 0.5, 0.2615], ["H", 0.0, 0.8333, 0.2615], ["H", 1.0, 0.3333, 0.2615], ["O", 0.6917, 0.0757, 0.9014], ["Ti", 0.7433, 0.2231, 0.8102], ["La", 0.9034, 0.374, 0.7406], ["O", 0.8783, 0.6742, 0.9608], ["Ti", 0.2957, 0.2316, 0.8284], ["O", 0.349, 0.7072, 0.6481], ["O", 0.6375, 0.3548, 0.9627], ["O", 0.1155, 0.5201, 0.719], ["O", 0.8712, 0.9937, 0.8665], ["O", 0.4687, 0.6345, 0.817], ["O", 0.0743, 0.1469, 0.9117], ["O", 0.116, 0.8482, 0.7101], ["O", 0.4904, 0.4488, 0.9084], ["N", 0.2077, 0.8778, 0.9559], ["N", 0.4801, 0.4872, 0.6533], ["N", 0.6476, 0.2918, 0.7839], ["Ti", 0.6962, 0.9422, 0.8776], ["N", 0.4926, 0.6861, 0.6969], ["La", 0.7461, 0.6752, 0.9228], ["O", 0.1939, 0.5726, 0.8102], ["Ti", 0.9915, 0.5512, 0.8108], ["O", 0.7325, 0.2512, 0.7009], ["O", 0.792, 0.8784, 0.8103], ["Ti", 0.0167, 0.2316, 0.9361], ["La", 0.618, 0.3832, 0.6903], ["Ti", 0.1557, 0.2753, 0.7337], ["N", 0.845, 0.1294, 0.9572], ["La", 0.5849, 0.8736, 0.8089], ["La", 0.1869, 0.0167, 0.9141], ["O", 0.6615, 0.8309, 0.9098], ["N", 0.9432, 0.8159, 0.7595], ["La", 0.4154, 0.2598, 0.7592], ["O", 0.0105, 0.234, 0.7095], ["O", 0.5391, 0.8149, 0.8588], ["Ti", 0.4897, 0.3307, 0.9393], ["O", 0.27, 0.9043, 0.7655], ["La", 0.9105, 0.813, 0.8402], ["O", 0.0077, 0.5606, 0.858], ["Ti", 0.6945, 0.1594, 0.6645], ["O", 0.3097, 0.3399, 0.7062], ["La", 0.1798, 0.5089, 0.6732], ["N", 0.4624, 0.3882, 0.814], ["O", 0.9952, 0.8108, 0.9053], ["Ti", 0.3587, 0.8648, 0.9407], ["La", 0.9012, 0.017, 0.7708], ["N", 0.6758, 0.3307, 0.8457], ["Ti", 0.1156, 0.9199, 0.7452], ["O", 0.6687, 0.3049, 0.6488], ["La", 0.2539, 0.6841, 0.7494], ["O", 0.5113, 0.0119, 0.6493], ["O", 0.8432, 0.1641, 0.6481], ["Ti", 0.7993, 0.6502, 0.7405], ["O", 0.3211, 0.8722, 0.9004], ["O", 0.7085, 0.095, 0.8421], ["O", 0.4047, 0.9386, 0.8257], ["O", 0.9884, 0.3371, 0.9097], ["La", 0.7554, 0.2834, 0.9321], ["O", 0.3977, 0.8663, 0.7077], ["N", 0.3148, 0.6903, 0.9557], ["O", 0.3045, 0.5514, 0.882], ["Ti", 0.138, 0.3866, 0.798], ["La", 0.4982, 0.547, 0.8602], ["O", 0.2632, 0.0978, 0.8001], ["La", 0.5137, 0.1148, 0.8693], ["O", 0.8298, 0.5225, 0.7196], ["N", 0.1449, 0.1056, 0.7434], ["O", 0.4726, 0.1813, 0.7189], ["O", 0.4757, 0.7194, 0.7635], ["La", 0.2636, 0.7023, 0.8576], ["N", 0.9342, 0.349, 0.8129], ["Ti", 0.6052, 0.7316, 0.7307], ["O", 0.8172, 0.489, 0.9058], ["La", 0.5899, 0.0435, 0.7334], ["O", 0.6931, 0.8277, 0.9632], ["N", 0.7262, 0.9183, 0.7361], ["N", 0.5417, 0.9914, 0.9574], ["O", 0.0216, 0.5737, 0.7707], ["Ti", 0.4636, 0.5509, 0.7823], ["La", 0.9727, 0.243, 0.862], ["Ti", 0.8113, 0.5066, 0.8646], ["O", 0.0262, 0.2728, 0.7658], ["O", 0.513, 0.213, 0.9136], ["La", 0.9642, 0.6957, 0.6737], ["O", 0.5039, 0.501, 0.9607], ["La", 0.3103, 0.9981, 0.6796], ["O", 0.9512, 0.4513, 0.9616], ["Ti", 0.4973, 0.8274, 0.6735], ["O", 0.7183, 0.0896, 0.7814], ["N", 0.3491, 0.1897, 0.6518], ["Ti", 0.2642, 0.9321, 0.805], ["Ti", 0.6274, 0.6632, 0.669], ["O", 0.3324, 0.1994, 0.9579], ["O", 0.767, 0.6257, 0.6477], ["N", 0.7414, 0.6311, 0.8681], ["Ti", 0.3166, 0.3229, 0.6656], ["O", 0.9888, 0.9551, 0.6517], ["N", 0.1553, 0.2815, 0.8283], ["Ti", 0.654, 0.4183, 0.8114], ["O", 0.1616, 0.3366, 0.961], ["O", 0.003, 0.5187, 0.6503], ["La", 0.3329, 0.5166, 0.9308], ["O", 0.1634, 0.3184, 0.6476], ["Ti", 0.6824, 0.9617, 0.9418], ["La", 0.0378, 0.6427, 0.9313], ["O", 0.3092, 0.1464, 0.8612], ["N", 0.613, 0.5666, 0.7573], ["O", 0.1661, 0.8269, 0.6485], ["N", 0.7459, 0.7037, 0.7053], ["O", 0.119, 0.7928, 0.8222], ["N", 0.8365, 0.5756, 0.8171], ["La", 0.8759, 0.0069, 0.685], ["N", 0.2893, 0.4156, 0.7681], ["O", 0.6581, 0.0053, 0.6888], ["N", 0.6512, 0.822, 0.6508]]}, "structure_after_r2scan": {"lattice_angstrom": [[9.567, 5.524, 0.0], [-9.567, 5.524, 0.0], [0.0, 0.0, 46.074]], "sites_fractional": [["Ga", 0.0023, 0.5011, 0.6094], ["Ga", 0.162, 0.8294, 0.6095], ["Ga", 0.0023, 0.9982, 0.6112], ["Ga", 0.1662, 0.3302, 0.6064], ["Ga", 0.337, 0.6751, 0.6076], ["Ga", 0.3361, 0.1682, 0.6105], ["Ga", 0.4991, 0.499, 0.6106], ["Ga", 0.6676, 0.8351, 0.609], ["Ga", 0.4995, 0.0017, 0.608], ["Ga", 0.667, 0.3345, 0.6097], ["Ga", 0.8268, 0.6653, 0.6085], ["Ga", 0.8374, 0.1667, 0.6069], ["N", 0.1669, 0.6672, 0.5945], ["N", 0.3309, 0.9989, 0.5958], ["N", 0.1679, 0.1636, 0.5949], ["N", 0.334, 0.5032, 0.5955], ["N", 0.5037, 0.8388, 0.5941], ["N", 0.5021, 0.3346, 0.5953], ["N", 0.6619, 0.6656, 0.5946], ["N", 0.8365, 0.9996, 0.5952], ["N", 0.6686, 0.1684, 0.5951], ["N", 0.834, 0.5001, 0.5959], ["N", 0.9964, 0.8304, 0.5954], ["N", 0.0014, 0.3349, 0.5945], ["Ga", 0.1665, 0.6669, 0.5526], ["Ga", 0.3325, 0.9999, 0.5531], ["Ga", 0.1666, 0.1651, 0.5528], ["Ga", 0.3343, 0.5009, 0.5529], ["Ga", 0.501, 0.8343, 0.5522], ["Ga", 0.5003, 0.3336, 0.5531], ["Ga", 0.6657, 0.6662, 0.5527], ["Ga", 0.8342, 0.9993, 0.5529], ["Ga", 0.6667, 0.1672, 0.5526], ["Ga", 0.8334, 0.5, 0.5531], ["Ga", 0.9994, 0.8332, 0.5531], ["Ga", 0.0003, 0.3341, 0.5522], ["N", 0.0, 0.5, 0.5387], ["N", 0.1667, 0.8333, 0.5387], ["N", 0.0, 0.0, 0.5387], ["N", 0.1667, 0.3333, 0.5387], ["N", 0.3333, 0.6667, 0.5387], ["N", 0.3333, 0.1667, 0.5387], ["N", 0.5, 0.5, 0.5387], ["N", 0.6667, 0.8333, 0.5387], ["N", 0.5, 0.0, 0.5387], ["N", 0.6667, 0.3333, 0.5387], ["N", 0.8333, 0.6667, 0.5387], ["N", 0.8333, 0.1667, 0.5387], ["Ga", 0.0, 0.5, 0.4962], ["Ga", 0.1667, 0.8333, 0.4962], ["Ga", 0.0, 0.0, 0.4962], ["Ga", 0.1667, 0.3333, 0.4962], ["Ga", 0.3333, 0.6667, 0.4962], ["Ga", 0.3333, 0.1667, 0.4962], ["Ga", 0.5, 0.5, 0.4962], ["Ga", 0.6667, 0.8333, 0.4962], ["Ga", 0.5, 0.0, 0.4962], ["Ga", 0.6667, 0.3333, 0.4962], ["Ga", 0.8333, 0.6667, 0.4962], ["Ga", 0.8333, 0.1667, 0.4962], ["N", 0.1667, 0.6667, 0.4823], ["N", 0.3333, 1.0, 0.4823], ["N", 0.1667, 0.1667, 0.4823], ["N", 0.3333, 0.5, 0.4823], ["N", 0.5, 0.8333, 0.4823], ["N", 0.5, 0.3333, 0.4823], ["N", 0.6667, 0.6667, 0.4823], ["N", 0.8333, 1.0, 0.4823], ["N", 0.6667, 0.1667, 0.4823], ["N", 0.8333, 0.5, 0.4823], ["N", 0.0, 0.8333, 0.4823], ["N", 1.0, 0.3333, 0.4823], ["Ga", 0.1667, 0.6667, 0.4399], ["Ga", 0.3333, 1.0, 0.4399], ["Ga", 0.1667, 0.1667, 0.4399], ["Ga", 0.3333, 0.5, 0.4399], ["Ga", 0.5, 0.8333, 0.4399], ["Ga", 0.5, 0.3333, 0.4399], ["Ga", 0.6667, 0.6667, 0.4399], ["Ga", 0.8333, 1.0, 0.4399], ["Ga", 0.6667, 0.1667, 0.4399], ["Ga", 0.8333, 0.5, 0.4399], ["Ga", 0.0, 0.8333, 0.4399], ["Ga", 1.0, 0.3333, 0.4399], ["N", 0.0, 0.5, 0.426], ["N", 0.1667, 0.8333, 0.426], ["N", 0.0, 0.0, 0.426], ["N", 0.1667, 0.3333, 0.426], ["N", 0.3333, 0.6667, 0.426], ["N", 0.3333, 0.1667, 0.426], ["N", 0.5, 0.5, 0.426], ["N", 0.6667, 0.8333, 0.426], ["N", 0.5, 0.0, 0.426], ["N", 0.6667, 0.3333, 0.426], ["N", 0.8333, 0.6667, 0.426], ["N", 0.8333, 0.1667, 0.426], ["Ga", 0.0, 0.5, 0.3835], ["Ga", 0.1667, 0.8333, 0.3835], ["Ga", 0.0, 0.0, 0.3835], ["Ga", 0.1667, 0.3333, 0.3835], ["Ga", 0.3333, 0.6667, 0.3835], ["Ga", 0.3333, 0.1667, 0.3835], ["Ga", 0.5, 0.5, 0.3835], ["Ga", 0.6667, 0.8333, 0.3835], ["Ga", 0.5, 0.0, 0.3835], ["Ga", 0.6667, 0.3333, 0.3835], ["Ga", 0.8333, 0.6667, 0.3835], ["Ga", 0.8333, 0.1667, 0.3835], ["N", 0.1667, 0.6667, 0.3696], ["N", 0.3333, 1.0, 0.3696], ["N", 0.1667, 0.1667, 0.3696], ["N", 0.3333, 0.5, 0.3696], ["N", 0.5, 0.8333, 0.3696], ["N", 0.5, 0.3333, 0.3696], ["N", 0.6667, 0.6667, 0.3696], ["N", 0.8333, 1.0, 0.3696], ["N", 0.6667, 0.1667, 0.3696], ["N", 0.8333, 0.5, 0.3696], ["N", 0.0, 0.8333, 0.3696], ["N", 1.0, 0.3333, 0.3696], ["H", 0.3333, 1.0, 0.3475], ["H", 0.1667, 0.1667, 0.3475], ["H", 0.3333, 0.5, 0.3475], ["H", 0.5, 0.8333, 0.3475], ["H", 0.6667, 0.6667, 0.3475], ["H", 0.6667, 0.1667, 0.3475], ["H", 0.8333, 0.5, 0.3475], ["H", 0.0, 0.8333, 0.3475], ["H", 1.0, 0.3333, 0.3475], ["Ga", 0.9912, 0.4917, 0.9999], ["Ga", 0.1717, 0.8401, 0.9965], ["Ga", 0.9977, 0.999, 0.0077], ["Ga", 0.1674, 0.3372, 0.0006], ["Ga", 0.3282, 0.672, 0.9973], ["Ga", 0.3333, 0.1679, 0.9983], ["Ga", 0.5022, 0.5016, 0.0], ["Ga", 0.6657, 0.8275, 0.0022], ["Ga", 0.5074, 0.0012, 0.9984], ["Ga", 0.6626, 0.3371, 0.002], ["Ga", 0.8366, 0.6654, 0.9991], ["Ga", 0.8366, 0.1642, 0.9982], ["N", 0.1595, 0.6663, 0.0126], ["N", 0.3397, 0.0047, 0.0126], ["N", 0.1669, 0.1678, 0.0134], ["N", 0.3342, 0.5056, 0.0127], ["N", 0.4991, 0.8316, 0.014], ["N", 0.4936, 0.3321, 0.0149], ["N", 0.6703, 0.664, 0.0145], ["N", 0.8312, 0.9987, 0.0153], ["N", 0.6716, 0.1702, 0.0127], ["N", 0.8305, 0.4994, 0.015], ["N", 0.0039, 0.8349, 0.0137], ["N", 0.9989, 0.3292, 0.0143], ["Ga", 0.1658, 0.6667, 0.0551], ["Ga", 0.3345, 0.0006, 0.0552], ["Ga", 0.169, 0.1688, 0.0568], ["Ga", 0.3341, 0.5022, 0.0556], ["Ga", 0.4987, 0.8327, 0.056], ["Ga", 0.4989, 0.3332, 0.0566], ["Ga", 0.6673, 0.6657, 0.0564], ["Ga", 0.8315, 0.0004, 0.0575], ["Ga", 0.6672, 0.1667, 0.0556], ["Ga", 0.8333, 0.5001, 0.0566], ["Ga", 0.0009, 0.8311, 0.0566], ["Ga", 0.9993, 0.3328, 0.0563], ["N", 0.0, 0.5, 0.0703], ["N", 0.1667, 0.8333, 0.0703], ["N", 0.0, 0.0, 0.0703], ["N", 0.1667, 0.3333, 0.0703], ["N", 0.3333, 0.6667, 0.0703], ["N", 0.3333, 0.1667, 0.0703], ["N", 0.5, 0.5, 0.0703], ["N", 0.6667, 0.8333, 0.0703], ["N", 0.5, 0.0, 0.0703], ["N", 0.6667, 0.3333, 0.0703], ["N", 0.8333, 0.6667, 0.0703], ["N", 0.8333, 0.1667, 0.0703], ["Ga", 0.0, 0.5, 0.1127], ["Ga", 0.1667, 0.8333, 0.1127], ["Ga", 0.0, 0.0, 0.1127], ["Ga", 0.1667, 0.3333, 0.1127], ["Ga", 0.3333, 0.6667, 0.1127], ["Ga", 0.3333, 0.1667, 0.1127], ["Ga", 0.5, 0.5, 0.1127], ["Ga", 0.6667, 0.8333, 0.1127], ["Ga", 0.5, 0.0, 0.1127], ["Ga", 0.6667, 0.3333, 0.1127], ["Ga", 0.8333, 0.6667, 0.1127], ["Ga", 0.8333, 0.1667, 0.1127], ["N", 0.1667, 0.6667, 0.1266], ["N", 0.3333, 1.0, 0.1266], ["N", 0.1667, 0.1667, 0.1266], ["N", 0.3333, 0.5, 0.1266], ["N", 0.5, 0.8333, 0.1266], ["N", 0.5, 0.3333, 0.1266], ["N", 0.6667, 0.6667, 0.1266], ["N", 0.8333, 1.0, 0.1266], ["N", 0.6667, 0.1667, 0.1266], ["N", 0.8333, 0.5, 0.1266], ["N", 0.0, 0.8333, 0.1266], ["N", 1.0, 0.3333, 0.1266], ["Ga", 0.1667, 0.6667, 0.1691], ["Ga", 0.3333, 1.0, 0.1691], ["Ga", 0.1667, 0.1667, 0.1691], ["Ga", 0.3333, 0.5, 0.1691], ["Ga", 0.5, 0.8333, 0.1691], ["Ga", 0.5, 0.3333, 0.1691], ["Ga", 0.6667, 0.6667, 0.1691], ["Ga", 0.8333, 1.0, 0.1691], ["Ga", 0.6667, 0.1667, 0.1691], ["Ga", 0.8333, 0.5, 0.1691], ["Ga", 0.0, 0.8333, 0.1691], ["Ga", 1.0, 0.3333, 0.1691], ["N", 0.0, 0.5, 0.183], ["N", 0.1667, 0.8333, 0.183], ["N", 0.0, 0.0, 0.183], ["N", 0.1667, 0.3333, 0.183], ["N", 0.3333, 0.6667, 0.183], ["N", 0.3333, 0.1667, 0.183], ["N", 0.5, 0.5, 0.183], ["N", 0.6667, 0.8333, 0.183], ["N", 0.5, 0.0, 0.183], ["N", 0.6667, 0.3333, 0.183], ["N", 0.8333, 0.6667, 0.183], ["N", 0.8333, 0.1667, 0.183], ["Ga", 0.0, 0.5, 0.2255], ["Ga", 0.1667, 0.8333, 0.2255], ["Ga", 0.0, 0.0, 0.2255], ["Ga", 0.1667, 0.3333, 0.2255], ["Ga", 0.3333, 0.6667, 0.2255], ["Ga", 0.3333, 0.1667, 0.2255], ["Ga", 0.5, 0.5, 0.2255], ["Ga", 0.6667, 0.8333, 0.2255], ["Ga", 0.5, 0.0, 0.2255], ["Ga", 0.6667, 0.3333, 0.2255], ["Ga", 0.8333, 0.6667, 0.2255], ["Ga", 0.8333, 0.1667, 0.2255], ["N", 0.1667, 0.6667, 0.2394], ["N", 0.3333, 1.0, 0.2394], ["N", 0.1667, 0.1667, 0.2394], ["N", 0.3333, 0.5, 0.2394], ["N", 0.5, 0.8333, 0.2394], ["N", 0.5, 0.3333, 0.2394], ["N", 0.6667, 0.6667, 0.2394], ["N", 0.8333, 1.0, 0.2394], ["N", 0.6667, 0.1667, 0.2394], ["N", 0.8333, 0.5, 0.2394], ["N", 0.0, 0.8333, 0.2394], ["N", 1.0, 0.3333, 0.2394], ["H", 0.3333, 1.0, 0.2615], ["H", 0.1667, 0.1667, 0.2615], ["H", 0.3333, 0.5, 0.2615], ["H", 0.5, 0.8333, 0.2615], ["H", 0.6667, 0.6667, 0.2615], ["H", 0.6667, 0.1667, 0.2615], ["H", 0.8333, 0.5, 0.2615], ["H", 0.0, 0.8333, 0.2615], ["H", 1.0, 0.3333, 0.2615], ["O", 0.6832, 0.0598, 0.9013], ["Ti", 0.7362, 0.2047, 0.8108], ["La", 0.9136, 0.3718, 0.7388], ["O", 0.8709, 0.6698, 0.9604], ["Ti", 0.2648, 0.1962, 0.8324], ["O", 0.3501, 0.7138, 0.6474], ["O", 0.6275, 0.3419, 0.9627], ["O", 0.0902, 0.554, 0.7112], ["O", 0.8455, 0.9586, 0.8688], ["O", 0.5143, 0.6255, 0.8126], ["O", 0.0564, 0.1398, 0.9113], ["O", 0.1115, 0.8286, 0.7121], ["O", 0.4786, 0.4358, 0.9079], ["N", 0.2016, 0.8749, 0.956], ["N", 0.4883, 0.4892, 0.6528], ["N", 0.6231, 0.263, 0.7874], ["Ti", 0.6712, 0.9153, 0.8776], ["N", 0.4916, 0.6863, 0.6949], ["La", 0.7382, 0.6683, 0.9215], ["O", 0.207, 0.5514, 0.8149], ["Ti", 0.9801, 0.5392, 0.8116], ["O", 0.7257, 0.2488, 0.7022], ["O", 0.7874, 0.8832, 0.8106], ["Ti", 0.0119, 0.234, 0.9363], ["La", 0.5991, 0.3718, 0.6951], ["Ti", 0.1613, 0.2724, 0.7345], ["N", 0.8406, 0.1256, 0.9569], ["La", 0.5702, 0.8577, 0.8084], ["La", 0.1716, 0.0077, 0.9137], ["O", 0.6241, 0.8055, 0.9108], ["N", 0.9354, 0.8059, 0.7613], ["La", 0.3961, 0.2295, 0.7649], ["O", 0.0325, 0.2681, 0.7079], ["O", 0.5154, 0.7879, 0.8574], ["Ti", 0.4809, 0.3219, 0.9389], ["O", 0.2686, 0.9101, 0.7661], ["La", 0.8886, 0.7904, 0.8372], ["O", 0.9932, 0.5502, 0.8584], ["Ti", 0.6905, 0.1629, 0.6648], ["O", 0.3158, 0.3363, 0.7051], ["La", 0.2, 0.5112, 0.6743], ["N", 0.4366, 0.3386, 0.8193], ["O", 0.9854, 0.7997, 0.9051], ["Ti", 0.3526, 0.8631, 0.9409], ["La", 0.8969, 0.0135, 0.7711], ["N", 0.6738, 0.313, 0.8488], ["Ti", 0.1053, 0.9108, 0.7455], ["O", 0.6713, 0.3149, 0.6504], ["La", 0.2449, 0.7005, 0.7436], ["O", 0.5115, 0.0154, 0.649], ["O", 0.839, 0.1686, 0.6478], ["Ti", 0.7889, 0.6428, 0.7416], ["O", 0.3124, 0.8627, 0.9008], ["O", 0.6926, 0.0715, 0.8422], ["O", 0.3866, 0.9241, 0.8266], ["O", 0.973, 0.3296, 0.9093], ["La", 0.7428, 0.2709, 0.9318], ["O", 0.3955, 0.8685, 0.7066], ["N", 0.312, 0.6912, 0.9562], ["O", 0.2904, 0.5391, 0.8835], ["Ti", 0.1275, 0.3714, 0.8006], ["La", 0.4744, 0.5276, 0.8588], ["O", 0.2126, 0.0617, 0.8028], ["La", 0.4968, 0.0954, 0.8696], ["O", 0.8104, 0.506, 0.7236], ["N", 0.1289, 0.0911, 0.7404], ["O", 0.4593, 0.1695, 0.7213], ["O", 0.4589, 0.713, 0.7604], ["La", 0.2457, 0.6887, 0.8591], ["N", 0.9287, 0.3332, 0.8135], ["Ti", 0.6038, 0.7326, 0.7285], ["O", 0.8056, 0.4824, 0.9072], ["La", 0.587, 0.0425, 0.7338], ["O", 0.6939, 0.8274, 0.963], ["N", 0.7258, 0.9178, 0.7346], ["N", 0.5392, 0.9898, 0.9574], ["O", 0.0373, 0.5604, 0.772], ["Ti", 0.4532, 0.5524, 0.777], ["La", 0.9521, 0.2134, 0.8644], ["Ti", 0.8009, 0.4924, 0.8664], ["O", 0.0238, 0.2654, 0.7646], ["O", 0.501, 0.1999, 0.9139], ["La", 0.9621, 0.653, 0.6777], ["O", 0.5081, 0.5001, 0.9602], ["La", 0.2976, 0.9873, 0.6798], ["O", 0.9456, 0.4445, 0.9618], ["Ti", 0.5053, 0.8316, 0.6719], ["O", 0.7121, 0.0767, 0.7815], ["N", 0.3522, 0.1858, 0.6517], ["Ti", 0.2436, 0.9125, 0.8061], ["Ti", 0.6375, 0.6651, 0.668], ["O", 0.3226, 0.1949, 0.958], ["O", 0.788, 0.6454, 0.6484], ["N", 0.723, 0.6105, 0.8666], ["Ti", 0.3224, 0.3211, 0.6649], ["O", 0.0003, 0.9921, 0.6507], ["N", 0.1367, 0.2617, 0.8309], ["Ti", 0.6344, 0.3886, 0.8154], ["O", 0.1619, 0.341, 0.9603], ["O", 0.0195, 0.5103, 0.6493], ["La", 0.3412, 0.5248, 0.9313], ["O", 0.1736, 0.3228, 0.6467], ["Ti", 0.6741, 0.9548, 0.9414], ["La", 0.0297, 0.6349, 0.9317], ["O", 0.2759, 0.1013, 0.8643], ["N", 0.599, 0.5618, 0.7546], ["O", 0.1456, 0.8181, 0.6492], ["N", 0.7413, 0.6951, 0.7056], ["O", 0.1013, 0.7599, 0.8208], ["N", 0.8222, 0.5513, 0.8148], ["La", 0.8849, 0.0223, 0.6848], ["N", 0.2827, 0.3879, 0.7684], ["O", 0.6582, 0.0083, 0.6884], ["N", 0.6558, 0.8252, 0.6502]]}, "definitions": "The barrier for holes is the channel's valence edge less the insulator's, and that for electrons is the insulator's conduction edge less the channel's. By our own rule, the glass's valence edge passes over one filled level for every 20 anions, which in oxides usually puts it 0.2 to 0.7 eV under the highest, and with nitrogen can put it further. Its conduction edge passes over up to as many empty levels that are spread over fewer than ten atoms.", "run_times": ["r²SCAN and HSE06 on the channel's crystal (4 atoms): 11 s on 16 vCPUs (Intel Xeon).", "melt, quench and vibrations of the glass with PET-MAD, 6 runs (101 atoms): 1,423 to 3,233 s each on 4 vCPUs (AMD EPYC).", "r²SCAN relaxation of the glass in the DFT code, 6 runs (101 atoms): 284 to 689 s each on 16 vCPUs (AMD EPYC, Intel Xeon).", "levels of the glass in the DFT code, once with HSE06 and twice with dielectric-dependent PBE0, 6 runs (101 atoms): 313 to 1,144 s each on 16 vCPUs (AMD EPYC, Intel Xeon).", "melt and quench of the insulator on the channel with PET-MAD, 10 runs (282 atoms): 1,027 to 2,028 s each on 16 vCPUs (AMD EPYC).", "r²SCAN relaxation of the stack in the DFT code, 10 runs (372 atoms): 540 to 810 s each on 16 vCPUs (AMD EPYC, Intel Xeon)."]}